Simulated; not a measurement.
{"formula": "C8H10CdK2N2", "space_group": "C2/c", "property": "Seebeck coefficient against doping and temperature", "of": {"carriers": "holes"}, "method": {"name": "Boltzmann equation at a constant relaxation time, on HSE06's bands with spin–orbit coupling, as our own script fitted them to its levels and r²SCAN's", "program": "The DFT code and BoltzTraP2 26.3.1", "known_error": "In our only tests with gaps over 1 eV in r²SCAN, on three oxides and TiCoSb, whose gaps reach 2.2 eV, it fell short of all 14 measured coefficients, typically by a third."}, "notes": ["BoltzTraP2 interpolated the bands from 80 k-points that symmetry leaves distinct, and misses further points near the edges by about 2 meV.", "Each mass is that of one parabolic band with as many holes and the same conductivity or Seebeck coefficient.", "While one sign of carrier conducts, the coefficient depends on how the relaxation time changes with energy, and not on its length. The second set of values has scattering in proportion to the density of states, which in doped crystals missed measurements by more, nearly always falling short, and sometimes had the wrong sign.", "The highest power factor is sought among the dopings of 10¹⁷ to 10²¹ per cm³ that give the coefficient the carriers' own sign, and leave the Fermi level within 0.5 eV of the gap.", "Doping only moves the Fermi level in the static crystal's bands, which is crude at 10²¹ per cm³. Phonon drag and polarons are left out, and whether the crystal can be so doped or so heated isn't calculated.", "The remaining notes are on the crystal's structure and ground state.", "The gap in r²SCAN+rVV10 is typically 20 to 30% too narrow, by our tests."], "caution": "Some of these results are doubtful; see the notes after them.", "structure": {"cell": {"a": 14.864, "b": 12.372, "c": 7.214, "beta": 111.24}, "sites": [["K", "4c", 0.25, 0.25, 0], ["K", "4e", 0, 0.1158, 0.25], ["Cd", "4e", 0, 0.8198, 0.25], ["C", "8f", 0.0851, 0.2726, 0.6036], ["C", "8f", 0.1069, 0.0805, 0.9813], ["C", "8f", 0.137, 0.3076, 0.5188], ["C", "8f", 0.1671, 0.0255, 0.1066], ["N", "8f", 0.117, 0.4185, 0.0348], ["H", "8f", 0.0577, 0.387, 0.0539], ["H", "8f", 0.1002, 0.4173, 0.8848], ["H", "8f", 0.1187, 0.4982, 0.0711], ["H", "8f", 0.1819, 0.3382, 0.4436], ["H", "8f", 0.2186, 0.0229, 0.7182]], "relaxed_in": "r²SCAN+rVV10", "starting_structure": "a measured one from the Crystallography Open Database"}, "values": {"net_doping_per_cm3": [1e+18, 1e+19, 1e+20, 1e+21], "seebeck_coefficient_microvolt_per_K": {"300 K": [672, 474, 274, 65], "600 K": [711, 512, 313, 109], "900 K": [739, 541, 342, 142]}, "seebeck_coefficient_with_scattering_by_density_of_states_microvolt_per_K": {"300 K": [700, 502, 304, 90], "600 K": [724, 526, 325, 102], "900 K": [732, 533, 333, 118]}, "seebeck_coefficient_by_axis_microvolt_per_K": {"best conducting": {"300 K": [675, 477, 277, 65], "600 K": [711, 512, 313, 106], "900 K": [735, 537, 338, 135]}, "second": {"300 K": [607, 409, 207, 3], "600 K": [718, 520, 328, 236], "900 K": [862, 664, 470, 308]}, "third": {"300 K": [598, 399, 197, -7], "600 K": [687, 489, 295, 192], "900 K": [821, 624, 431, 282]}}, "conductivity_over_relaxation_time_1e18_per_ohm_m_s": {"300 K": [0.0073, 0.073, 0.72, 6.6], "600 K": [0.0066, 0.066, 0.65, 5.9], "900 K": [0.0055, 0.055, 0.55, 4.8]}, "conductivity_over_relaxation_time_by_axis_1e18_per_ohm_m_s": {"best conducting": {"300 K": [0.021, 0.21, 2.1, 20], "600 K": [0.019, 0.19, 1.9, 17], "900 K": [0.016, 0.16, 1.6, 14]}, "second": {"300 K": [0.00052, 0.0052, 0.047, 0.16], "600 K": [0.00032, 0.0032, 0.031, 0.26], "900 K": [0.00038, 0.0038, 0.038, 0.42]}, "third": {"300 K": [0.0004, 0.004, 0.036, 0.11], "600 K": [0.00022, 0.0022, 0.021, 0.15], "900 K": [0.00021, 0.0021, 0.021, 0.21]}}, "fermi_level_below_the_valence_band_top_eV": {"300 K": [-0.15, -0.09, -0.03, 0.08], "600 K": [-0.34, -0.22, -0.1, 0.07], "900 K": [-0.54, -0.36, -0.18, 0.03]}, "conductivity_mass_in_electron_masses": {"300 K": [3.9, 3.9, 3.9, 4.2], "600 K": [4.3, 4.3, 4.3, 4.7], "900 K": [5.1, 5.1, 5.2, 5.9]}, "seebeck_mass_in_electron_masses": {"300 K": [4.0, 4.0, 3.8, 2.2], "600 K": [2.7, 2.7, 2.6, 2.0], "900 K": [2.2, 2.2, 2.2, 1.9]}, "highest_power_factor_over_relaxation_time_1e10_W_per_m_K2_s": {"300 K": 6.6, "600 K": 9.3, "900 K": 11}, "doping_at_that_power_factor_per_cm3": {"300 K": 3e+20, "600 K": 4e+20, "900 K": 6e+20}, "seebeck_coefficient_at_that_power_factor_microvolt_per_K": {"300 K": 185, "600 K": 188, "900 K": 192}, "gap_of_these_bands_eV": 6.16}, "ground_state": {"method": "r²SCAN+rVV10", "program": "dft", "energy_above_hull_meV_per_atom": 421, "magnetic_order": "none"}, "notes_on_the_results": {"notes": ["The bands are r²SCAN's, corrected by a fit to HSE06's own levels at 46 k-points. Near the edges the fit misses a point that is left out of it by about 9 meV, on average.", "The bands have a gap of 6.16 eV, against a gap of 5.26 eV in r²SCAN with spin–orbit coupling.", "Within 0.3 eV of their top, the valence bands have maxima at Γ (one valley), at the zone-boundary point k = (1, 0, 0) (one valley, 0.20 eV lower) and at Γ (one valley, 0.26 eV lower). Here k is in the reciprocal axes of the conventional cell. Near the conduction band's bottom the fit misses one of HSE06's own levels by 52 meV. Valleys with a barrier of under 15 meV between them count as one.", "The values without an axis are for grains of all orientations side by side. In so low a symmetry the axes are the conductivity's principal ones, which are found anew at each doping and temperature. It can conduct under 5% as well along the second and along the third as it does at best, so the coefficient there is of little use.", "The remaining notes are on the crystal's structure and ground state.", "Its volume ends 7% smaller than in the measured structure from which it began."]}, "run_times": {"this_property": ["r²SCAN single point, 2 runs (46 atoms): 7 s (18 k-points) and 15 s (75 k-points) on 16 vCPUs (AMD EPYC).", "r²SCAN single point with band energies, 2 runs (46 atoms, 18 k-points): 14 s (bands at 25 k-points) and 22 s (bands at 65 k-points) on 16 vCPUs (AMD EPYC).", "r²SCAN+SOC single point with band energies, 5 runs (46 atoms, 18 k-points): from 24 s (bands at 3 k-points) to 92 s (bands at 24 k-points) on 16 vCPUs (Intel Xeon), summing to 4.7 min.", "Gaussian-process model of a hybrid's correction to the bands, 4 runs: 1 to 2 s each on 4 vCPUs (Intel Xeon), summing to 6 s.", "HSE06+SOC single point with band energies, 6 runs (46 atoms, 9 k-points, light settings): from 2.2 min (bands at 6 k-points) to 3.5 min (bands at 9 k-points) on 32 vCPUs (Intel Xeon), summing to 16 min.", "BoltzTraP2, band interpolation and Boltzmann transport (46 atoms, 31 bands, 80 irreducible k-points): 4 s on 4 vCPUs (Intel Xeon).", "BoltzTraP2, band interpolation and search for valleys (46 atoms, 31 bands, 80 irreducible k-points): 2 s on 4 vCPUs (Intel Xeon).", "Together these used 9.8 vCPU-hours."]}}